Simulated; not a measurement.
{"formula": "Ba2Pd4GaSn3", "space_group": "P-4m2", "property": "Bader charges", "method": {"name": "r²SCAN, with Bader's analysis of the density", "program": "our DFT code", "known_error": "In our tests on over 100 crystals, our DFT code's and VASP's mean charges of an element differed by 0.01 e in the median, and by about 0.3 e at most, in perchlorates, where our DFT code's match a calculation with all the electrons."}, "notes": ["Sites are numbered by element in the order of the structure's list, and are given only where an element's atoms differ by 0.05 e or more.", "A Bader charge is not an oxidation state: in a salt it's usually smaller, and in an alloy it also counts how the atoms share the space.", "Our own script averages the atoms' charges, and gives any maximum of the density on a bond between two like atoms of a non-metal or metalloid to those atoms.", "Electrons between the atoms, as in an electride, count as an atom's unless the density has a maximum there.", "The values leave out spin–orbit coupling."], "structure": {"cell": {"a": 4.714, "c": 10.718}, "sites": [["Ba", "2g", 0, 0.5, 0.2516], ["Pd", "1a", 0, 0, 0], ["Pd", "1b", 0.5, 0.5, 0], ["Pd", "2g", 0, 0.5, 0.6211], ["Ga", "1c", 0.5, 0.5, 0.5], ["Sn", "1d", 0, 0, 0.5], ["Sn", "2g", 0, 0.5, 0.8791]], "relaxed_in": "r²SCAN", "starting_structure": "a calculated one from the Alexandria database"}, "values": {"mean_charges_e": {"Ba": 1.28, "Pd": -0.82, "Ga": 0.18, "Sn": 0.18}, "charges_of_unlike_sites_e": {"Pd1": -0.72, "Pd2": -0.72, "Pd3": -0.92}, "mean_basin_volumes_Å3": {"Ba": 26.0, "Pd": 23.8, "Ga": 19.2, "Sn": 23.9}}, "ground_state": {"method": "r²SCAN", "program": "our DFT code", "energy_above_hull_meV_per_atom": 36, "magnetic_order": "none"}, "run_times": {"this_property": ["Our DFT code, r²SCAN single point with Bader charges (10 atoms, 384 k-points): 58 s on 4 vCPUs (AMD EPYC)."]}}